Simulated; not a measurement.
{"formula": "Ba7SbSe5", "space_group": "Cmcm", "property": "electric field gradients and quadrupole couplings", "method": {"name": "r²SCAN+rVV10", "program": "dft", "known_error": "In our tests on 74 crystals, none a known magnet or with a U, 83 quadrupole couplings lay typically 10% from the measured ones, but small ones can be far off, and in four salts with nearly degenerate d orbitals Fe's Mössbauer splittings were mostly 1.6 to 3 times too large."}, "notes": ["The gradients are for atoms at rest. Vzz is the tensor's principal value of largest size. A coupling is the size of eQVzz/h, for the isotope's tabulated quadrupole moment Q (Stone, IAEA, INDC(NDS)-0833, 2021). A site's number counts its element's sites in the structure's order.", "Spin–orbit coupling is left out, which can move the gradients at and beside Sb. In our tests it moved some heavy elements' by next to nothing, and Bi's in Bi₂Se₃ by over half.", "The gradients are those of the magnetic state, whose order, uneven filling of the orbitals or slight distortion can give a site a gradient or an asymmetry that the structure's symmetry forbids. Where it makes a site's atoms differ, the largest is given. An NQR line leaves out the hyperfine field of that order, which would split it.", "The remaining notes are on the crystal's structure and ground state.", "r²SCAN+rVV10 can give a metal moments that are too large, or that the real one lacks, and can choose the wrong order."], "caution": "The crystal's structure or ground state is in some doubt; see the notes after the results.", "structure": {"cell": {"a": 4.737, "b": 15.345, "c": 27.574}, "sites": [["Ba", "4c", 0, 0.4626, 0.25], ["Ba", "8f", 0, 0.0906, 0.6093], ["Ba", "8f", 0, 0.1813, 0.178], ["Ba", "8f", 0, 0.3639, 0.5351], ["Sb", "4c", 0, 0.7962, 0.25], ["Se", "4a", 0, 0, 0], ["Se", "8f", 0, 0.2731, 0.0728], ["Se", "8f", 0, 0.4558, 0.6412]], "relaxed_in": "r²SCAN+rVV10", "starting_structure": "a calculated one from the Alexandria database"}, "values": {"sites": {"Ba1": {"Vzz_1e21_V_per_m2": 1.35, "asymmetry": 0.45, "isotope": "137Ba", "quadrupole_coupling_size_MHz": 7.68, "highest_NQR_line_MHz": 3.97}, "Ba2": {"Vzz_1e21_V_per_m2": 7.28, "asymmetry": 0.26, "isotope": "137Ba", "quadrupole_coupling_size_MHz": 41.6, "highest_NQR_line_MHz": 21.0}, "Ba3": {"Vzz_1e21_V_per_m2": 6.22, "asymmetry": 0.37, "isotope": "137Ba", "quadrupole_coupling_size_MHz": 35.5, "highest_NQR_line_MHz": 18.1}, "Ba4": {"Vzz_1e21_V_per_m2": -1.77, "asymmetry": 0.75, "isotope": "137Ba", "quadrupole_coupling_size_MHz": 10.1, "highest_NQR_line_MHz": 5.49}, "Sb": {"Vzz_1e21_V_per_m2": -12.8, "asymmetry": 0.62, "Vzz_axis": "along a", "isotope": "121Sb", "quadrupole_coupling_size_MHz": 167, "highest_NQR_line_MHz": 47.2}, "Se1": {"Vzz_1e21_V_per_m2": 1.42, "asymmetry": 0.29}, "Se2": {"Vzz_1e21_V_per_m2": -1.3, "asymmetry": 0.54}, "Se3": {"Vzz_1e21_V_per_m2": -1.25, "asymmetry": 0.16}}}, "ground_state": {"method": "r²SCAN+rVV10", "program": "dft", "energy_above_hull_meV_per_atom": 28, "magnetic_order": "ferromagnetic", "kind_of_order_is_decided_in_this_method": false}, "notes_on_the_results": {"notes": ["By Löwdin's projections, Sb's p orbital along the axis of Vzz holds 1.37 electrons, and the two across it 1.33 each on average. These counts move charge from anions to cations, so they compare only between sites with like neighbours, and to about 0.03 electron. In our tests an imbalance of under 0.2 electron followed the gradient poorly.", "At Ba1, Ba2, Ba3, Ba4, Se1, Se2 and Se3, a coarser mesh of k-points may change the gradient by up to a quarter, or by 0.04 × 10²¹ V/m² where it is small.", "The remaining notes are on the crystal's structure and ground state.", "The magnetic order is undecided, since a rougher run with opposed spins, which are slight within the atomic spheres, ended near or below parallel spins and wasn't followed up.", "The ground state's bands, in r²SCAN+rVV10, touch or overlap only slightly, and that functional can close a real gap."]}, "run_times": {"this_property": ["r²SCAN+rVV10 single point with electric field gradients, 2 runs (26 atoms, spin-polarised): 2.5 min (54 k-points) and 3.7 min (96 k-points) on 16 vCPUs (AMD EPYC).", "r²SCAN+rVV10 single point (26 atoms, 96 k-points, spin-polarised): 4.4 min on 16 vCPUs (AMD EPYC).", "Together these used 2.8 vCPU-hours."]}}